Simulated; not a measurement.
{"formula": "CuBr", "space_group": "P4/nmm", "property": "relaxed structure and formation energy", "method": {"name": "r²SCAN+rVV10", "program": "dft", "known_error": "On layered crystals in our tests, it missed measured formation enthalpies by 0.08 eV per atom and volumes by 1.9% on average. Its competing phases and elements may have used any of our builds. Put on one zero, their energies agreed within 0.13 meV per atom in nine of ten, but about one magnetic run in fifty ended in another state."}, "notes": ["A learned potential took the relaxation's first steps, and DFT finished it. No distortion of lower symmetry was looked for, except any that an order of spins or orbitals brings, so the crystal may be unstable against one.", "The hull is built from a list of measured and predicted phases of these elements, in the same method. Most of those were relaxed by a learned potential and then loosely by DFT, which in a few left the potential's cell as it was.", "In our tests the cohesive energies of 22 transition metals missed by 0.4 eV per atom on average, and a compound carries its elements' errors in proportion.", "The formation energy is relative to fcc Cu and solid Br₂.", "r²SCAN binds monovalent Cu in halides too weakly against divalent Cu and the metal, by 0.3 to 0.5 eV for each Cu atom in our tests against measurement. So it makes the real CuCl, CuBr and CuI unstable, and halides with less Cu too stable.", "r²SCAN+rVV10 puts Cu's and Ag's filled d levels too high, so such a compound's gap is typically 1 to 2 eV too narrow, and can close."], "values": {"formation_energy_eV_per_atom": -0.304, "energy_above_hull_meV_per_atom": 50, "cohesive_energy_eV_per_atom": 3.11, "band_gap_eV": 1.32, "gap_is_direct": true, "least_direct_gap_eV": 1.32, "density_g_per_cm3": 5.58, "volume_Å3_per_atom": 21.34, "magnetic_order": "none", "dimensions_of_bonding": 2, "is_polar": false, "nearest_neighbours_Å": {"Cu–Br": 2.49}, "neighbours": {"Cu": "4 Br at 2.49 Å and 4 Cu at 2.70 Å [CuBr₄ tetrahedron, angles 100 to 114°]", "Br": "4 Cu at 2.49 Å"}, "lowest_mixture_of_other_formulas": [{"formula": "Cu3Br4", "space_group": "P-43m", "share_of_atoms": 0.875, "formation_energy_eV_per_atom": -0.405, "structure_is_from": "OQMD"}, {"formula": "Cu", "share_of_atoms": 0.125}], "energy_above_that_mixture_meV_per_atom": 50}, "measured": ["Measured on CuBr (F-43m): band gap 3.0 eV.", "Measured on CuBr (zincblende, F-43m): band gap 2.99 eV.", "Measured on CuBr (F-43m): band gap 3.08 eV.", "Measured on CuBr (cubic, F-43m): band gap 2.94 eV (293 K).", "Measured on CuBr (F-43m): band gap 2.94 eV (298 K).", "Measured on CuBr (F-43m): band gap 3.0 eV (approximate).", "Measured on CuBr (F-43m): cohesive energy 2.9 eV per atom.", "Measured on CuBr (F-43m): cohesive energy 132.8 kcal/mol, or 2.879 eV per atom.", "Measured on CuBr (F-43m): density 5.05 g/cm³.", "Measured on CuBr (γ, F-43m): density 5.137 g/cm³ (289 K, pycnometry).", "Measured on CuBr (γ, F-43m): density 5.26 g/cm³ (X-ray density).", "Measured on CuBr (sphalerite, F-43m): formation enthalpy -25.1 kcal/mol, or -0.544 eV/atom (298 K).", "Measured on CuBr (F-43m): formation enthalpy -106.5 kJ/mol (298 K).", "Measured on CuBr (sphalerite, F-43m): formation enthalpy -104.6 kJ/mol.", "Measured on CuBr (F-43m): volume 23.09 Å³/atom (diffraction).", "Measured on CuBr (F-43m): volume 23.03 Å³/atom (diffraction)."], "structure": {"origin_choice": 2, "cell": {"a": 3.821, "c": 5.845}, "sites": [["Cu", "2a", 0.75, 0.25, 0], ["Br", "2c", 0.25, 0.25, 0.2744]], "relaxed_in": "r²SCAN+rVV10", "before_relaxation": {"source": "a calculated one from the Materials Project", "space_group": "P4/nmm", "origin_choice": 2, "cell": {"a": 3.854, "c": 6.045}, "sites": [["Cu", "2a", 0.75, 0.25, 0], ["Br", "2c", 0.25, 0.25, 0.2642]]}}, "notes_on_the_results": {"notes": ["Through its 4 Br, Cu shares edges with 4 Cu, and corners with 4 Cu (Cu–Br–Cu 100°).", "The strongest bonds, judged by their lengths, form layers, and the shortest contact between those is Br–Br at 3.78 Å.", "Another structure of this formula, one from Alexandria in space group I4/m, lies 29 meV per atom below the crystal. That structure has a formation energy of −0.333 eV per atom and 24.1 Å³ per atom, and is listed with 8 atoms in its primitive cell. On its own mesh of k-points, that structure's gap is 0.9 eV in r²SCAN+rVV10 (a full calculation, which looks between those k-points, may find it up to 1 eV narrower, or closed).", "No moments survive from a start with parallel spins.", "The band gap is direct, at Γ."]}, "run_times": {"relaxation_and_ground_state": ["r²SCAN+rVV10 single point (4 atoms, 100 k-points, spin-polarised): 6 s on 4 vCPUs (AMD EPYC).", "r²SCAN+rVV10 relaxation, 2 runs (4 atoms): 8 s (100 k-points, 7 steps) and 9 s (490 k-points, 2 steps) on 4 vCPUs.", "r²SCAN+rVV10 single point with band energies, 2 runs (4 atoms, 100 k-points): 5 s (bands at 3 k-points) and 8 s (bands at 88 k-points) on 4 vCPUs (AMD EPYC).", "Together these used 2.4 vCPU-minutes."]}}